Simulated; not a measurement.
{"formula": "ScFe2", "space_group": "Fd-3m", "property": "surface energy and work function", "of": {"face": "(1 0 0)", "terminations": ["2 Fe, with Sc at 0.88 Å beneath it as cut", "Sc, with 2 Fe at 0.88 Å beneath it as cut"]}, "method": {"name": "r²SCAN on a slab", "program": "dft", "known_error": "In our r²SCAN tests on four faces of Fe and Ni, work functions were 0.25 to 1.0 eV too low, and Fe's mean surface energy matched measurement; other magnets' are untested."}, "notes": ["The slab was started in the crystal's magnetic order, and no other was tried at the face.", "The surface stress is rough: in our test on one face of a metal, it went from 0.8 to 1.9 N/m with the mesh and the thickness.", "The moments are sizes, for each element's outermost atoms, however deep those lie. Each is within a sphere whose radius is about 0.4 of its atom's shortest bond, so a change in that bond at the face changes the value by that alone.", "The cut breaks 40.4 Sc–Fe (2.92 Å), 16.1 Fe–Fe (2.49 Å) and 8.1 Sc–Sc (3.05 Å) bonds per nm², for the two new faces together.", "The slab's two sides differ, so its energy and stress are their means, and any pair of numbers is in the order of the terminations.", "The slab is bare and stoichiometric. A learned potential (PET-OMat) chose its cut and starting positions, from which r²SCAN relaxed it, with its middle held. A reconstruction may have been missed, and no other thickness was tried.", "The remaining notes are on the crystal's structure and ground state.", "r²SCAN can give a metal moments that are too large, or that the real one lacks, and can choose the wrong order."], "structure": {"origin_choice": 2, "cell": {"a": 7.04}, "sites": [["Sc", "8a", 0.125, 0.125, 0.125], ["Fe", "16d", 0.5, 0.5, 0.5]], "relaxed_in": "r²SCAN", "starting_structure": "a measured one from the Crystallography Open Database", "slab": {"atoms": 18, "thickness_A": 10.6, "surface_cell": {"a": 4.98, "b": 4.98, "gamma": 90.0}}}, "values": {"mean_surface_energy_J_per_m2": 2.1, "work_function_eV": [3.85, 3.26], "mean_tensile_surface_stress_averaged_over_directions_N_per_m": 1.0, "outer_atoms_move_out_from_slab_middle_A": [{"Fe": -0.14}, {"Sc": -0.02}], "moment_within_spheres_of_topmost_atoms_μB": [{"Fe": 2.82, "Sc": 0.61}, {"Fe": 2.83, "Sc": 0.61}], "their_moment_within_spheres_in_the_crystal_μB": [{"Fe": 2.46, "Sc": 0.75}, {"Fe": 2.46, "Sc": 0.75}]}, "ground_state": {"method": "r²SCAN", "program": "dft", "energy_above_hull_meV_per_atom": 0, "magnetic_order": "ferrimagnetic"}, "notes_on_the_results": {"notes": ["Another cut of this face gives 2.01 J/m²."]}, "run_times": {"this_property": ["The learned potential PET-OMat, first guess at the structure, which DFT may not use (6 atoms): 8 s on 4 vCPUs (AMD EPYC).", "The learned potential PET-OMat, screening and relaxations of candidate slabs, 3 runs (at most 96 atoms): from 23 s (1 face) to 85 s (7 faces) on 16 vCPUs (AMD EPYC), summing to 2.2 min.", "r²SCAN relaxation in a fixed cell, 7 runs (spin-polarised, cell with vacuum): from 34 s (18 atoms, 64 k-points, 4 steps) to 8.2 min (60 atoms, 24 k-points, 5 steps) on 16 vCPUs (AMD EPYC), summing to 21 min.", "r²SCAN single point, 11 runs (spin-polarised): from 38 s (18 atoms, 121 k-points, cell with vacuum) to 6.0 min (60 atoms, 44 k-points, cell with vacuum) on 16 vCPUs (AMD EPYC), summing to 27 min.", "r²SCAN single point, 3 runs (6 atoms, spin-polarised): from 74 s (1,936 k-points) to 2.3 min (2,376 k-points) on 4 vCPUs (AMD EPYC), summing to 5.0 min.", "Together these used 14 vCPU-hours.", "These runs were for 7 cuts of its faces together."]}}